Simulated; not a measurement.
{"formula": "YPt2Al5", "space_group": "Immm", "property": "optical response and colour of a metal", "method": {"name": "r²SCAN", "program": "dft", "known_error": "In our tests on 21 metals, its reflectance near 633 nm missed the measured one by 4 percentage points in the median, but by 19 to 28 in copper, TiN and AuAl₂, and in an earlier test by 38 in VN."}, "notes": ["The spectrum is that of independent particles, without local fields or spin–orbit coupling. The free electrons' damping isn't calculated, but taken as 0.1 eV. The transitions between bands are smeared by 0.1 eV, and their lifetimes, which would smooth peaks and dips, are left out.", "A reflectance is a flat surface's at normal incidence, and the colour is that of its mirror reflection in daylight. They and ε are means over polarisations. The film is free-standing and has that mean ε, and the sunlight is AM1.5G. The sphere is far smaller than the wavelength, and a value for a range is a mean over photon energy.", "The lowest plasmon is taken as the first energy at which ε₁ rises through zero with an ε₂ under 2, or under 5 if that zero is sharp. The strongest peak of energy loss can lie far higher. Over 8 eV ε₁ often grazes zero, so the plasmon can be many eV wide, and another zero could have counted. Its energy hasn't been tested against measurement."], "values": {"unscreened_plasma_energy_of_free_electrons_eV": 5.13, "least_unscreened_plasma_energy_over_polarisations_eV": 4.92, "polarisation_of_plasmon_and_onset": "none, as they are those of the mean ε", "lowest_plasmon_eV": 16.29, "interband_onset_eV": null, "reflectance_percent": {"450 nm": 62, "550 nm": 60, "633 nm": 57, "650 nm": 58}, "permittivity_at_633_nm": {"ε1": -0.48, "ε2": 25}, "interband_ε2": {"0.5 eV": 26, "0.75 eV": 26, "1 eV": 25, "1.25 eV": 29, "1.5 eV": 31, "2 eV": 25, "3 eV": 13, "5 eV": 7.3}, "plasmonic_quality_−ε1/ε2_at_633_nm": 0.02, "colour_CIELAB": {"L*": 82, "a*": -1, "b*": -2, "C*": 2}, "sunlight_absorbed_by_an_opaque_piece_percent": 39, "daylight_through_a_10_nm_film_percent": 17, "width_of_hyperbolic_range_eV": 0.0, "absorption_of_a_small_sphere_in_water_um2_per_um3": {"400 to 700 nm": 13, "700 to 1350 nm": 4.8}, "mean_interband_ε2_from_800_to_2500_nm": 27}, "structure": {"cell": {"a": 3.997, "b": 7.388, "c": 9.659}, "sites": [["Y", "2a", 0, 0, 0], ["Pt", "4j", 0.5, 0, 0.2493], ["Al", "2d", 0.5, 0, 0.5], ["Al", "8l", 0, 0.1879, 0.3486]], "relaxed_in": "r²SCAN", "starting_structure": "a calculated one from the Alexandria database"}, "ground_state": {"method": "r²SCAN", "program": "dft", "energy_above_hull_meV_per_atom": 86, "magnetic_order": "none"}, "notes_on_the_results": {"notes": ["The free electrons' plasma energy is 5.13 eV (5.2 along a, 4.9 along b and 5.3 along c). The mean ε₁ first rises through zero at 1.04 eV, but with an ε₂ of 28 that is too damped to count as a plasmon. The lowest zero that is sharp, or has little loss, is the plasmon at 16.29 eV.", "Up to 8 eV, the mean ε₂ of the transitions between bands has a local peak of 31 at 1.4 eV. It is already over 1 at 0.3 eV, the lowest energy that is looked at, so no onset is given. A clear window, in which it stays under 1 just above the plasmon, is looked for only where the plasmon lies under 5 eV.", "At 633 nm, by axis, ε is −2.7 + 25i along a, 1.1 + 30i along b and 0.23 + 20i along c. Depending on the polarisation, it reflects 59% along a, 60% along b and 53% along c, a contrast of 6 points by the unrounded values.", "The absorption of a small sphere of it in water has no strong, clear peak between 0.5 and 5 eV, but rises to 72 μm² per μm³ by 5 eV. The sphere's plasmon needs ε₁ near −3.5 and a small ε₂.", "From 0.86 eV to 2.10 eV, ε₁ is negative for one polarisation and positive for another, and that is the widest of several such stretches. But to count as hyperbolic it has to be larger in size than ε₂ in both, and no such range is 0.05 eV wide. Within that stretch it comes nearest at 1.09 eV, where ε is 5.7 + 36i along a, 7.6 + 24i along b and −7.8 + 26i along c."]}, "run_times": {"this_property": ["r²SCAN single point with independent-particle optics (8 atoms, 432 k-points, 216-point k-mesh for the optics, 91 bands, k·p interpolation between the k-points): 33 s on 4 vCPUs (AMD EPYC)."]}}